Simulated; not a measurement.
{"formula": "Cs2Hg3Ge2S8", "space_group": "P-1", "property": "Bader charges", "method": {"name": "r²SCAN+rVV10, with Bader's analysis of the density", "program": "our DFT code", "known_error": "In our tests on over 100 crystals, our DFT code's and VASP's mean charges of an element differed by 0.01 e in the median, and by about 0.3 e at most, in perchlorates, where our DFT code's match a calculation with all the electrons."}, "notes": ["Sites are numbered by element in the order of the structure's list, and are given only where an element's atoms differ by 0.05 e or more.", "A Bader charge is not an oxidation state: in a salt it's usually smaller, and in an alloy it also counts how the atoms share the space.", "Our own script averages the atoms' charges, and gives any maximum of the density on a bond between two like atoms of a non-metal or metalloid to those atoms.", "The values leave out spin–orbit coupling.", "The remaining notes are on the crystal's structure and ground state.", "The gap in r²SCAN+rVV10 is typically 20 to 30% too narrow, by our tests."], "structure": {"cell": {"a": 6.601, "b": 7.812, "c": 9.03, "alpha": 107.9, "beta": 91.8, "gamma": 108.33}, "sites": [["Cs", "2i", 0.3938, 0.5414, 0.7546], ["Hg", "1a", 0, 0, 0], ["Hg", "2i", 0.1929, 0.9265, 0.6171], ["Ge", "2i", 0.2335, 0.8355, 0.2357], ["S", "2i", -0.0007, 0.7037, 0.0122], ["S", "2i", 0.1663, 0.647, 0.3815], ["S", "2i", 0.2159, 0.1187, 0.3722], ["S", "2i", 0.4487, 0.1372, 0.8488]], "relaxed_in": "r²SCAN+rVV10", "starting_structure": "a calculated one from the Materials Cloud three-dimensional crystals database, as copied in the data set Massive Atomic Diversity"}, "values": {"mean_charges_e": {"Cs": 0.84, "Hg": 0.54, "Ge": 1.42, "S": -0.77}, "charges_of_unlike_sites_e": {"S1": -0.69, "S2": -0.79, "S3": -0.84, "S4": -0.76}, "mean_basin_volumes_Å3": {"Cs": 38.0, "Hg": 25.1, "Ge": 12.6, "S": 30.0}}, "ground_state": {"method": "r²SCAN+rVV10", "program": "our DFT code", "energy_above_hull_meV_per_atom": 0, "magnetic_order": "none"}, "run_times": {"this_property": ["Our DFT code, r²SCAN+rVV10 single point with Bader charges (15 atoms, 100 k-points): 20 s on 16 vCPUs (AMD EPYC)."]}}